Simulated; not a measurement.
{"formula": "Fe3Ge4", "space_group": "C2/m", "property": "Bader charges", "method": {"name": "r²SCAN, with Bader's analysis of the density", "program": "our DFT code", "known_error": "In our tests on over 100 crystals, our DFT code's and VASP's mean charges of an element differed by 0.01 e in the median, and by about 0.3 e at most, in perchlorates, where our DFT code's match a calculation with all the electrons."}, "notes": ["Sites are numbered by element in the order of the structure's list, and are given only where an element's atoms differ by 0.05 e or more.", "A Bader charge is not an oxidation state: in a salt it's usually smaller, and in an alloy it also counts how the atoms share the space.", "Our own script averages the atoms' charges, and gives any maximum of the density on a bond between two like atoms of a non-metal or metalloid to those atoms.", "Electrons between the atoms, as in an electride, count as an atom's unless the density has a maximum there.", "The remaining notes are on the crystal's structure and ground state.", "r²SCAN puts the magnetic metals Cr, Fe and Co too low in energy beside many of their compounds, so one that has been made can seem unstable, most of all where that element is among its competing phases.", "r²SCAN can give a metal moments that are too large, or that the real one lacks, and can choose the wrong order."], "values": {"mean_charges_e": {"Fe": 0.16, "Ge": -0.12}, "charges_of_unlike_sites_e": {"Fe1": 0.12, "Fe2": 0.17}, "mean_basin_volumes_Å3": {"Fe": 11.7, "Ge": 17.3}}, "structure": {"cell": {"a": 11.506, "b": 3.838, "c": 4.908, "beta": 105.96}, "sites": [["Fe", "2a", 0, 0, 0], ["Fe", "4i", 0.2091, 0, 0.3562], ["Ge", "4i", 0.1786, 0, 0.8362], ["Ge", "4i", 0.4388, 0, 0.675]], "relaxed_in": "r²SCAN", "starting_structure": "a guess, made by putting other elements into a known structure and scaling its cell"}, "ground_state": {"method": "r²SCAN", "program": "our DFT code", "energy_above_hull_meV_per_atom": 89, "magnetic_order": "antiferromagnetic"}, "run_times": {"this_property": ["Our DFT code, r²SCAN single point with Bader charges (14 atoms, 480 k-points, spin-polarised): 48 s on 16 vCPUs (AMD EPYC)."]}}